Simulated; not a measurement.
{"formula": "Gd3CuO6", "space_group": "P-1", "property": "effective masses", "method": {"name": "r²SCAN without spin–orbit coupling or phonons, as the bare bands' conductivity masses, averaged over each edge's carriers at 300 K", "program": "The DFT code and BoltzTraP2 26.3.1", "known_error": "We have no test on magnets, whose masses depend strongly on the functional."}, "notes": ["A carrier's mass is the harmonic mean over directions.", "The distance to the next band is the least at one k-point, among the states within 0.1 eV of the edge.", "Spin–orbit coupling on its heavy atoms can change the masses markedly.", "The moments are held in their order, which a real crystal may have lost at 300 K. Another order, even of nearly the same energy, can halve or double a heavy mass.", "The remaining notes are on the crystal's structure and ground state.", "r²SCAN can choose the wrong magnetic order, or give one to a crystal that really has none."], "caution": "Some of these results are doubtful; see the notes after them.", "values": {"electron_mass_mₑ": 2.3, "electron_masses_by_direction_mₑ": {"at 6° from b": 1.0, "at 6° from a": 4.2, "at 4° from the normal to the ab plane": 9.6}, "electron_density_of_states_mass_mₑ": 3.1, "effective_density_of_conduction_states_at_300_K_per_cm3": 1.4e+20, "distance_to_the_next_conduction_band_of_its_spin_eV": 0.23, "hole_mass_mₑ": 2.2, "hole_masses_by_direction_mₑ": {"along b": 0.83, "at 3° from the normal to the bc plane": 12, "at 3° from c": 20}, "hole_density_of_states_mass_mₑ": 4.2, "effective_density_of_valence_states_at_300_K_per_cm3": 2.2e+20, "distance_to_the_next_valence_band_of_its_spin_eV": 0.12}, "structure": {"cell": {"a": 3.682, "b": 5.452, "c": 6.824, "alpha": 91.61, "beta": 102.54, "gamma": 91.09}, "sites": [["Gd", "1a", 0, 0, 0], ["Gd", "2i", 0.3907, 0.4715, 0.728], ["Cu", "1b", 0, 0, 0.5], ["O", "2i", 0.1238, 0.796, 0.308], ["O", "2i", 0.1424, 0.2783, 0.3778], ["O", "2i", 0.4861, 0.7436, 0.9848]], "relaxed_in": "r²SCAN", "starting_structure": "a calculated one, made by putting other elements into a structure from the Materials Project or the Crystallography Open Database and relaxing it with the learned potential PET-OMat"}, "ground_state": {"method": "r²SCAN", "program": "dft", "energy_above_hull_meV_per_atom": 14, "magnetic_order": "antiferromagnetic"}, "notes_on_the_results": {"notes": ["The gap of these bands, 0.97 eV, is well under HSE06's, 2.17, but HSE06 can overstate the gaps of such compounds, so either may be the nearer.", "The magnetic cell is twice as large as the crystal's primitive cell. That folds the bands, so the next band can be the same one, brought from another wavevector.", "The remaining notes are on the crystal's structure and ground state.", "At its size, the gap in r²SCAN is typically 20 to 40% too narrow, by our tests, and can be under half the real one."]}, "run_times": {"this_property": ["r²SCAN single point with band energies, 5 runs (20 atoms, 150 k-points, spin-polarised): from 62 s (bands at 101 k-points) to 2.6 min (bands at 263 k-points) on 16 vCPUs (AMD EPYC), summing to 7.7 min.", "BoltzTraP2, band interpolation and Boltzmann transport (20 atoms, 14 bands, 619 irreducible k-points): 14 s on 4 vCPUs (AMD EPYC).", "Together these used 2.1 vCPU-hours."]}}